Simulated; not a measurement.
{"series": "Ions by the loss of H from HfCp₄₋ₙHₙ, in the gas", "what_changes": "the number of Cp ligands that H replaces, n", "about": "These values are gathered from the members' own records, and the series may have further members that aren't given here. A pair of members is compared in the methods that have both. The methods disagree on it if two put it in opposite orders, each by more than any stated margin, and it's otherwise too close to tell if one is within that margin. Signs are counted likewise. A percentage is null where the mean size is within the margin. Agreement between methods doesn't show that they're right.", "quantities": [{"quantity": "the threshold at 0 K of dissociative attachment, with the electron on what is lost, in eV", "methods_and_checks": ["A threshold is the least energy that an electron has to bring for the parts at rest, with no barrier or resonance calculated, and a negative one means that the step gives out energy. Single points in PySCF, in a triple-zeta basis with diffuse functions (quadruple zeta for CCSD(T)), on ωB97X-D3(BJ) structures, with a shared spin–orbit shift and, unless the value is vertical, zero-point energy. A member may never have been made. Each ion has the lowest form that any start reached. Other isomers weren't searched for, and may lie lower. Thresholds of attachment aren't checked against measurements."], "members": [{"member": "e⁻ + HfCp2H2 → HfCp2H + H⁻", "ωB97M-V": 2.4, "PBE0-D3(BJ)": 2.42, "r²SCAN-D4": 2.37, "B2GP-PLYP-D3(BJ)": 2.59}, {"member": "e⁻ + HfCpH3 → HfCpH2 + H⁻", "ωB97M-V": 2.62, "PBE0-D3(BJ)": 2.64, "r²SCAN-D4": 2.57, "B2GP-PLYP-D3(BJ)": 2.79, "CCSD(T)": 2.64}, {"member": "e⁻ + HfH4 → HfH3 + H⁻", "ωB97M-V": 2.63, "PBE0-D3(BJ)": 2.65, "r²SCAN-D4": 2.59, "B2GP-PLYP-D3(BJ)": 2.8, "CCSD(T)": 2.66}], "agreement": {"margin": 0.05, "all methods": {"on_each_member's_sign": {"agree": 3, "disagree": 0}, "on_each_pair's_order": {"agree": 2, "disagree": 0, "too_close_to_tell": 1}}, "PBE0-D3(BJ) against ωB97M-V": {"on_each_member's_sign": {"agree": 3, "disagree": 0}, "on_each_pair's_order": {"agree": 2, "disagree": 0, "too_close_to_tell": 1}, "mean_difference": 0.02, "mean_absolute_difference_as_percent_of_the_mean_size": 0.8, "mean_absolute_difference_in_changes_between_members_as_percent_of_their_mean_size": 0.0}, "r²SCAN-D4 against ωB97M-V": {"on_each_member's_sign": {"agree": 3, "disagree": 0}, "on_each_pair's_order": {"agree": 2, "disagree": 0, "too_close_to_tell": 1}, "mean_difference": -0.04, "mean_absolute_difference_as_percent_of_the_mean_size": 1.6, "mean_absolute_difference_in_changes_between_members_as_percent_of_their_mean_size": 8.7}, "B2GP-PLYP-D3(BJ) against ωB97M-V": {"on_each_member's_sign": {"agree": 3, "disagree": 0}, "on_each_pair's_order": {"agree": 2, "disagree": 0, "too_close_to_tell": 1}, "mean_difference": 0.177, "mean_absolute_difference_as_percent_of_the_mean_size": 6.9, "mean_absolute_difference_in_changes_between_members_as_percent_of_their_mean_size": 8.7}, "CCSD(T) against ωB97M-V": {"on_each_member's_sign": {"agree": 2, "disagree": 0}, "on_each_pair's_order": {"agree": 0, "disagree": 0, "too_close_to_tell": 1}, "mean_difference": 0.025, "mean_absolute_difference_as_percent_of_the_mean_size": 1.0, "mean_absolute_difference_in_changes_between_members_as_percent_of_their_mean_size": null}}}, {"quantity": "the threshold at 0 K of dissociative ionisation, in eV", "methods_and_checks": ["A threshold is the least energy that an electron has to bring for the parts at rest, with no barrier or resonance calculated, and a negative one means that the step gives out energy. Single points in PySCF, in a triple-zeta basis with diffuse functions (quadruple zeta for CCSD(T)), on ωB97X-D3(BJ) structures, with a shared spin–orbit shift and, unless the value is vertical, zero-point energy. A member may never have been made. Each ion has the lowest form that any start reached. Other isomers weren't searched for, and may lie lower. The check that follows covers only the members that are marked as within it. On 16 measured thresholds of dissociative ionisation (of halomethanes, three hydrides and three carbonyls), ωB97M-V is off by a mean of 0.25 eV (2.1%), which passes the limit of 3% that was set beforehand, as do its trends."], "members": [{"member": "e⁻ + HfCp2H2 → HfCp2H⁺ + H + 2 e⁻", "ωB97M-V": 8.81, "PBE0-D3(BJ)": 8.67, "r²SCAN-D4": 8.83, "B2GP-PLYP-D3(BJ)": 8.74}, {"member": "e⁻ + HfCpH3 → HfCpH2⁺ + H + 2 e⁻", "ωB97M-V": 9.7, "PBE0-D3(BJ)": 9.52, "r²SCAN-D4": 9.65, "B2GP-PLYP-D3(BJ)": 9.62, "CCSD(T)": 9.73}, {"member": "e⁻ + HfH4 → HfH3⁺ + H + 2 e⁻", "ωB97M-V": 10.7, "PBE0-D3(BJ)": 10.58, "r²SCAN-D4": 10.71, "B2GP-PLYP-D3(BJ)": 10.62, "CCSD(T)": 10.69}], "agreement": {"margin": 0.05, "all methods": {"on_each_member's_sign": {"agree": 3, "disagree": 0}, "on_each_pair's_order": {"agree": 3, "disagree": 0}}, "PBE0-D3(BJ) against ωB97M-V": {"on_each_member's_sign": {"agree": 3, "disagree": 0}, "on_each_pair's_order": {"agree": 3, "disagree": 0}, "mean_difference": -0.147, "mean_absolute_difference_as_percent_of_the_mean_size": 1.5, "mean_absolute_difference_in_changes_between_members_as_percent_of_their_mean_size": 3.2}, "r²SCAN-D4 against ωB97M-V": {"on_each_member's_sign": {"agree": 3, "disagree": 0}, "on_each_pair's_order": {"agree": 3, "disagree": 0}, "mean_difference": -0.00667, "mean_absolute_difference_as_percent_of_the_mean_size": 0.3, "mean_absolute_difference_in_changes_between_members_as_percent_of_their_mean_size": 3.7}, "B2GP-PLYP-D3(BJ) against ωB97M-V": {"on_each_member's_sign": {"agree": 3, "disagree": 0}, "on_each_pair's_order": {"agree": 3, "disagree": 0}, "mean_difference": -0.0767, "mean_absolute_difference_as_percent_of_the_mean_size": 0.8, "mean_absolute_difference_in_changes_between_members_as_percent_of_their_mean_size": 0.5}, "CCSD(T) against ωB97M-V": {"on_each_member's_sign": {"agree": 2, "disagree": 0}, "on_each_pair's_order": {"agree": 1, "disagree": 0}, "mean_difference": 0.01, "mean_absolute_difference_as_percent_of_the_mean_size": 0.2, "mean_absolute_difference_in_changes_between_members_as_percent_of_their_mean_size": 4.0}}}, {"quantity": "the threshold at 0 K of dissociative attachment, with the electron on what remains, in eV", "methods_and_checks": ["A threshold is the least energy that an electron has to bring for the parts at rest, with no barrier or resonance calculated, and a negative one means that the step gives out energy. Single points in PySCF, in a triple-zeta basis with diffuse functions (quadruple zeta for CCSD(T)), on ωB97X-D3(BJ) structures, with a shared spin–orbit shift and, unless the value is vertical, zero-point energy. A member may never have been made. Each ion has the lowest form that any start reached. Other isomers weren't searched for, and may lie lower. Thresholds of attachment aren't checked against measurements."], "members": [{"member": "e⁻ + HfCp2H2 → HfCp2H⁻ + H", "note": "The methods disagree on the spin of HfCp2H⁻: the singlet is lower in B2GP-PLYP-D3(BJ), by up to 0.05 eV. The relaxed HfCp2H⁻ is taken as the triplet in every method.", "ωB97M-V": 3.06, "PBE0-D3(BJ)": 2.75, "r²SCAN-D4": 2.73, "B2GP-PLYP-D3(BJ)": 2.95}, {"member": "e⁻ + HfCpH3 → HfCpH2⁻ + H", "note": "The methods disagree on the spin of HfCpH2⁻: the triplet is lower in PBE0-D3(BJ) and r²SCAN-D4, by up to 0.13 eV. The relaxed HfCpH2⁻ is taken as the singlet in every method.", "ωB97M-V": 3.01, "PBE0-D3(BJ)": 2.84, "r²SCAN-D4": 2.86, "B2GP-PLYP-D3(BJ)": 2.87, "CCSD(T)": 2.83}, {"member": "e⁻ + HfH4 → HfH3⁻ + H", "note": "The triplet of HfH3⁻ lies too close to its singlet to be sure of its spin. In the reference determinant of CCSD(T), HfH3⁻ is a mixture of spins (⟨S²⟩ is 0.38, against 0.00 for a pure singlet), which makes CCSD(T) less sure.", "ωB97M-V": 2.95, "PBE0-D3(BJ)": 2.72, "r²SCAN-D4": 2.66, "B2GP-PLYP-D3(BJ)": 2.82, "CCSD(T)": 2.75}], "agreement": {"margin": 0.05, "all methods": {"on_each_member's_sign": {"agree": 3, "disagree": 0}, "on_each_pair's_order": {"agree": 0, "disagree": 1, "too_close_to_tell": 2}}, "PBE0-D3(BJ) against ωB97M-V": {"on_each_member's_sign": {"agree": 3, "disagree": 0}, "on_each_pair's_order": {"agree": 1, "disagree": 0, "too_close_to_tell": 2}, "mean_difference": -0.237, "mean_absolute_difference_as_percent_of_the_mean_size": 7.9, "mean_absolute_difference_in_changes_between_members_as_percent_of_their_mean_size": 127.3}, "r²SCAN-D4 against ωB97M-V": {"on_each_member's_sign": {"agree": 3, "disagree": 0}, "on_each_pair's_order": {"agree": 2, "disagree": 0, "too_close_to_tell": 1}, "mean_difference": -0.257, "mean_absolute_difference_as_percent_of_the_mean_size": 8.5, "mean_absolute_difference_in_changes_between_members_as_percent_of_their_mean_size": 163.6}, "B2GP-PLYP-D3(BJ) against ωB97M-V": {"on_each_member's_sign": {"agree": 3, "disagree": 0}, "on_each_pair's_order": {"agree": 1, "disagree": 0, "too_close_to_tell": 2}, "mean_difference": -0.127, "mean_absolute_difference_as_percent_of_the_mean_size": 4.2, "mean_absolute_difference_in_changes_between_members_as_percent_of_their_mean_size": 27.3}, "CCSD(T) against ωB97M-V": {"on_each_member's_sign": {"agree": 2, "disagree": 0}, "on_each_pair's_order": {"agree": 1, "disagree": 0}, "mean_difference": -0.19, "mean_absolute_difference_as_percent_of_the_mean_size": 6.4, "mean_absolute_difference_in_changes_between_members_as_percent_of_their_mean_size": 33.3}}}]}